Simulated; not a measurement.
{"formula": "DyNiSb", "space_group": "F-43m", "property": "relaxed structure and ground state", "method": {"name": "r²SCAN", "program": "VASP 6.6.1", "in_general": "The crystal is relaxed with density functional theory in VASP, a plane-wave PAW code, using r²SCAN, a meta-GGA functional, with spin. DFT starts from a learned potential's guess (PET-MAD or PET-OMat) where that lies near the starting structure, and from the starting structure too where the guess goes far. A few collinear magnetic orders are tried wherever a moment survives, and the relaxation keeps the starting symmetry unless such an order lowers it. All this is at 0 K, for perfectly ordered crystals, without zero-point energy, spin–orbit coupling, a Hubbard U or long-range dispersion forces. VASP gives the energies, forces and stresses, and our own optimiser moves the atoms and the cell, with the stress corrected for the finite cutoff.", "caveats": ["Holding 4f in the core leaves false steps in formation energy. Beyond La's own error against measurement, our sesquioxides in plain r²SCAN are bound too weakly by 0.4 eV for each Pr, 0.2 for Nd and 0.1 for Sm, Gd or Lu, and too strongly by 0.1 for Tb to Er and 0.25 for Tm.", "The steps are smaller in halides and alloys. The energy above competing phases mostly cancels these steps. A frozen 4f shell overstates the lanthanides' contraction. In our r²SCAN tests against measured cells, insulators' volumes were typically 2% too large with Pr or Nd and 1 to 2% too small with Dy to Tm, against 0.5% too large with Y, La or Lu.", "Our PAW files hold the 4f electrons of Dy in the core, as those of a trivalent ion, so its 4f moments and levels are left out unless a method treats that shell by name."]}, "notes": ["Dy is calculated as trivalent, with its 4f electrons held in the core, so their moment and levels are left out.", "Holding 4f in the core leaves false steps in formation energy. Beyond La's own error against measurement, our sesquioxides in plain r²SCAN are bound too weakly by 0.4 eV for each Pr, 0.2 for Nd and 0.1 for Sm, Gd or Lu, and too strongly by 0.1 for Tb to Er and 0.25 for Tm. The steps are smaller in halides and alloys. The energy above competing phases mostly cancels these steps. A frozen 4f shell overstates the lanthanides' contraction. In our r²SCAN tests against measured cells, insulators' volumes were typically 2% too large with Pr or Nd and 1 to 2% too small with Dy to Tm, against 0.5% too large with Y, La or Lu."], "structure": {"cell": {"a": 6.311}, "sites": [["Dy", "4a", 0, 0, 0], ["Ni", "4c", 0.25, 0.25, 0.25], ["Sb", "4b", 0.5, 0.5, 0.5]], "relaxed_in": "r²SCAN", "starting_structure": "a measured one from the Crystallography Open Database", "before_relaxation": {"space_group": "F-43m", "cell": {"a": 6.308}, "sites": [["Dy", "4a", 0, 0, 0], ["Ni", "4c", 0.25, 0.25, 0.25], ["Sb", "4b", 0.5, 0.5, 0.5]]}}, "values": {"volume_Å3_per_atom": 20.95, "density_g_per_cm3": 9.06, "band_gap_eV": 0.42, "least_direct_gap_eV": 1.33, "magnetic_order_without_4f_moments": "none"}, "measured": ["Measured at an unlisted temperature: a = 6.308 Å (Proc. Rare Earth Res. Conf., 11th 2, 642, 1974; COD 1524279). The relaxed volume is 0.1% larger."], "notes_on_the_results": {"notes": ["Relaxed DyNiSb: space group F-43m, 3 atoms in the primitive cell, 20.95 Å³ per atom, 9.06 g/cm³", "Neighbours: Dy has 4 Ni at 2.73 Å and 6 Sb at 3.16 Å. Ni has 4 Sb at 2.73 Å and 4 Dy at 2.73 Å. Sb has 4 Ni at 2.73 Å and 6 Dy at 3.16 Å.", "Formation energy: −1.010 eV per atom, from hcp Dy (space group P6_3/mmc), ferromagnetic fcc Ni (space group Fm-3m) and rhombohedral Sb (space group R-3m).", "Magnetism: no moments survive from a start with parallel spins. Dy's 4f moment is left out, since its 4f electrons are held in the core.", "Band gap (r²SCAN): 0.42 eV, indirect, from Γ to X. The least direct gap is 1.33 eV, at a point near k = (0.17, 0.06, 0). Here k is in the reciprocal axes of the conventional cell."]}, "run_times": {"this_calculation": ["VASP, r²SCAN single point, 3 runs (3 atoms): from 27 s (7×7×7 k-mesh) to 34 s (8×8×8 k-mesh) on 4 vCPUs (AMD EPYC), summing to 89 s.", "The learned potential PET-OMat, finite-difference Hessian to precondition DFT's relaxation (3 atoms): 10 s on 4 vCPUs (AMD EPYC).", "VASP, r²SCAN relaxation (3 atoms, 6×6×6 k-mesh, 2 steps): 46 s on 4 vCPUs (AMD EPYC).", "VASP, r²SCAN single point with band energies (3 atoms, 7×7×7 k-mesh, bands at 99 k-points): 71 s on 4 vCPUs (AMD EPYC).", "Together these used 14 vCPU-minutes."]}}